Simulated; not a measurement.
{"formula": "Ca3CrN3", "space_group": "Cmcm", "property": "surface energy and band edges", "of": {"face": "(0 1 0)", "termination": "Ca, with Ca2N3 at 0.15 Å beneath it as cut"}, "method": {"name": "r²SCAN on a slab, with HSE06 for the band edges that are marked so", "program": "dft", "known_error": "Magnets with a gap are untested, and on ten faces of other crystals ionisation energies were on average 0.8 eV too low in r²SCAN and 0.4 eV off in HSE06, and up to 1.7 and 1.1 too low."}, "notes": ["The slab was started in the crystal's magnetic order, and no other was tried at the face.", "The moments are sizes, for each element's outermost atoms, however deep those lie. Each is within a sphere whose radius is about 0.4 of its atom's shortest bond, so a change in that bond at the face changes the value by that alone.", "The cut breaks 14.2 Ca–N (2.37 to 2.51 Å) bonds per nm², for the two new faces together.", "The slab's atoms weren't shaken in DFT, so any distortion that orders the orbitals at the face may have been missed. In our tests with a U on six faces whose ions have a choice of orbitals, shaking lowered two surface energies, by 12 and 23%.", "The slab is bare and stoichiometric. A learned potential (PET-OMat) chose its cut and starting positions, from which r²SCAN relaxed it, with its middle held. A reconstruction may have been missed.", "The remaining notes are on the crystal's structure and ground state.", "r²SCAN can choose the wrong magnetic order, or give one to a crystal that really has none."], "caution": "Some of these results are doubtful; see the notes after them.", "structure": {"cell": {"a": 8.437, "b": 10.201, "c": 5.018}, "sites": [["Ca", "4c", 0, 0.1078, 0.25], ["Ca", "8g", 0.2157, 0.3828, 0.25], ["Cr", "4c", 0, 0.6951, 0.25], ["N", "4c", 0, 0.8751, 0.25], ["N", "8g", 0.1914, 0.628, 0.25]], "relaxed_in": "r²SCAN", "starting_structure": "a measured one from the Crystallography Open Database", "slab": {"atoms": 56, "thickness_A": 20.4, "surface_cell": {"a": 5.02, "b": 8.44, "gamma": 90.0}}}, "values": {"surface_energy_J_per_m2": 0.8, "ionisation_energy_eV": 1.61, "electron_affinity_eV": 1.15, "ionisation_energy_hse06_eV": 2.34, "electron_affinity_hse06_eV": 0.71, "gap_at_face_eV": 0.45, "tensile_surface_stress_averaged_over_directions_N_per_m": 1.4, "outer_atoms_move_out_from_slab_middle_A": {"Ca": 0.09}, "moment_within_spheres_of_topmost_atoms_μB": {"Cr": 0.73}, "their_moment_within_spheres_in_the_crystal_μB": {"Cr": 0.71}}, "ground_state": {"method": "r²SCAN", "program": "dft", "energy_above_hull_meV_per_atom": 0, "magnetic_order": "antiferromagnetic"}, "notes_on_the_results": {"notes": ["The ionisation energy lies outside the usual range, so it may be wrong.", "The remaining notes are on the crystal's structure and ground state.", "An estimate puts this formula's other structure higher. It rests on a stored DFT result in the DFT code's r²SCAN+rVV10, shifted by a fit to the scale of the DFT code's r²SCAN. Only the shift depends on a structure that a learned potential relaxed.", "Without a U, the gap in r²SCAN of a compound with moments on an open d shell can be several times too narrow."]}, "run_times": {"this_property": ["The learned potential PET-OMat, first guess at the structure, which DFT may not use (14 atoms): 12 s on 4 vCPUs (Intel Xeon).", "The learned potential PET-OMat, screening and relaxations of candidate slabs, 3 runs (at most 96 atoms): from 44 s (1 face) to 4.5 min (12 faces) on 16 vCPUs (AMD EPYC), summing to 7.0 min.", "r²SCAN relaxation in a fixed cell, 7 runs (spin-polarised, cell with vacuum): from 51 s (56 atoms, 15 k-points, 3 steps) to 7.8 min (42 atoms, 48 k-points, 5 steps) on 16 vCPUs (AMD EPYC), summing to 16 min.", "r²SCAN single point, 12 runs (spin-polarised): from 17 s (14 atoms, 175 k-points) to 4.7 min (42 atoms, 99 k-points, cell with vacuum) on 16 vCPUs (AMD EPYC), summing to 17 min.", "r²SCAN single point with band energies, 3 runs (spin-polarised, cell with vacuum): from 2.7 min (56 atoms, 25 k-points, bands at 13 k-points) to 5.1 min (42 atoms, 99 k-points, bands at 22 k-points) on 16 vCPUs (AMD EPYC), summing to 11 min.", "r²SCAN single point with band energies, 2 runs (14 atoms, bands at 1 k-point, spin-polarised): 21 s (36 k-points) and 33 s (90 k-points) on 4 vCPUs (AMD EPYC).", "HSE06 single point with band energies (14 atoms, 36 k-points, bands at 2 k-points, spin-polarised): 60 s on 16 vCPUs (AMD EPYC).", "HSE06 single point, 3 runs (spin-polarised, cell with vacuum): from 46 min (42 atoms, 9 k-points) to 67 min (28 atoms, 16 k-points) on 16 vCPUs (AMD EPYC), summing to 2.7 h.", "Together these used 57 vCPU-hours.", "These runs were for 3 cuts of its faces together."]}}